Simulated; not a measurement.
{"formula": "SrUSn2S6", "space_group": "R3", "property": "effective masses", "method": {"name": "r²SCAN+rVV10 without spin–orbit coupling or phonons, as the bare bands' conductivity masses, averaged over each edge's carriers at 300 K", "program": "The DFT code and BoltzTraP2 26.3.1"}, "notes": ["A carrier's mass is the harmonic mean over directions.", "The distance to the next band is the least at one k-point, among the states within 0.1 eV of the edge.", "A density-of-states mass gives the effective density of states at 300 K, and can lie under the conductivity mass where a band isn't parabolic.", "Values are capped at 50 mₑ. A heavier mass is only rough, and the interpolation's noise can make it far too light.", "In reality an actinide's 5f bands are much changed by spin–orbit coupling and by correlation, which are left out, so the figures for any edge that is made of them are only a rough guide.", "Coordinates of k are in the reciprocal axes of the conventional cell.", "The remaining notes are on the crystal's structure and ground state.", "The ground state's two gaps alone don't show whether spin–orbit coupling has inverted the bands.", "With spin–orbit coupling a gap in r²SCAN+rVV10 is usually too narrow, unless the bands are inverted, so it needn't be nearer the real one than the gap without."], "caution": "Some of these results are doubtful; see the notes after them.", "values": {"electron_mass_mₑ": 45, "electron_masses_by_direction_mₑ": {"in the ab plane": 38, "along c": "over 50"}, "electron_density_of_states_mass_mₑ": 26, "effective_density_of_conduction_states_at_300_K_per_cm3": 3.2e+21, "conduction_bottom_at": "zone-boundary point k = (0, 0.5, 1)", "distance_to_the_next_conduction_band_eV": 0.19, "hole_mass_mₑ": 3.9, "hole_masses_by_direction_mₑ": {"in the ab plane": 3.1, "along c": 7.7}, "hole_density_of_states_mass_mₑ": 5.2, "effective_density_of_valence_states_at_300_K_per_cm3": 2.9e+20, "valence_top_at": "Γ", "distance_to_the_next_valence_band_eV": 0.31}, "structure": {"cell": {"a": 7.12, "c": 18.189}, "sites": [["Sr", "3a", 0, 0, 0], ["U", "3a", 0, 0, 0.4849], ["Sn", "3a", 0, 0, 0.2835], ["Sn", "3a", 0, 0, 0.7948], ["S", "9b", 0.0048, 0.3791, 0.2224], ["S", "9b", 0.0253, 0.7315, 0.3939]], "relaxed_in": "r²SCAN+rVV10", "starting_structure": "a calculated one from the Alexandria database"}, "ground_state": {"method": "r²SCAN+rVV10", "program": "dft", "energy_above_hull_meV_per_atom": 165, "magnetic_order": "none"}, "notes_on_the_results": {"notes": ["Electrons, whose edge lies at the zone-boundary point k = (0, 0.5, 1): 38.3 mₑ in the ab plane and 70 along c, with a harmonic mean of 45.1. Their density-of-states mass, with all bands and valleys, is 25.5 mₑ. At the edge's own wavevector, the next band lies 0.22 eV higher. Among the states within 0.1 eV of the edge, that vertical distance falls to about 0.19 eV.", "HSE06 puts the conduction bottom near k = (0, 0.5, 0.25), so the electrons' masses may differ from these.", "The remaining notes are on the crystal's structure and ground state.", "At its size, the gap in r²SCAN+rVV10 is typically 20 to 40% too narrow, by our tests, and can be under half the real one."], "on_the_method": {"known_error": "We have no test on bands as narrow as its electrons' and holes', whose masses depend strongly on the functional, and whose real carriers often hop as small polarons."}}, "run_times": {"this_property": ["r²SCAN+rVV10 single point with band energies, 4 runs (10 atoms, 98 k-points): from 10 s (bands at 40 k-points) to 32 s (bands at 320 k-points) on 16 vCPUs (Intel Xeon), summing to 98 s.", "r²SCAN+rVV10 single point with band energies (10 atoms, 98 k-points, bands at 1 k-point): 17 s on 4 vCPUs (Intel Xeon).", "BoltzTraP2, band interpolation and Boltzmann transport (10 atoms, 6 bands, 290 irreducible k-points): 5 s on 4 vCPUs (AMD EPYC).", "Together these used 28 vCPU-minutes."]}}